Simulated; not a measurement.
{"formula": "Co3As", "space_group": "Cmcm", "property": "relaxed structure and formation energy", "method": {"name": "r²SCAN", "program": "dft", "known_error": "On magnetic metals in our tests, it missed measured formation enthalpies by 0.08 eV per atom and volumes by 2% on average. Its competing phases and elements may have used any of our builds. Put on one zero, their energies agreed within 0.13 meV per atom in nine of ten, but about one magnetic run in fifty ended in another state."}, "notes": ["A learned potential took the relaxation's first steps, and DFT finished it. No distortion of lower symmetry was looked for, except any that an order of spins or orbitals brings, so the crystal may be unstable against one.", "The hull is built from a list of measured and predicted phases of these elements, in the same method. Most of those were relaxed by a learned potential and then loosely by DFT, which in a few left the potential's cell as it was.", "In our tests the cohesive energies of 22 transition metals missed by 0.4 eV per atom on average, and a compound carries its elements' errors in proportion.", "The states at the Fermi level are averaged over about 0.1 eV.", "A label such as Co1 counts that element's sites, in the structure's order.", "Our list of phases has no other structure of this formula, so none was compared.", "r²SCAN puts the magnetic metals Cr, Fe and Co too low in energy beside many of their compounds, so one that has been made can seem unstable, most of all where that element is among its competing phases. In our tests, the formation energies of CoSb, Co₂P, Zr₂Co, HfCo₂, FeGe, FeSi and Cr₃Si lay about 0.1 to 0.2 eV per atom above measured ones, but those of Pt's alloys with Cr or Fe (CrPt₃, FePt, FePt₃ and Fe₃Pt) lay about as far below.", "r²SCAN can give a metal moments that are too large, or that the real one lacks, and can choose the wrong order."], "values": {"formation_energy_eV_per_atom": 0.033, "energy_above_hull_meV_per_atom": 137, "cohesive_energy_eV_per_atom": 4.23, "band_gap_eV": 0.0, "states_at_fermi_level_per_eV_per_atom": 0.52, "unenhanced_sommerfeld_coefficient_mJ_per_K2_per_mol_of_atoms": 1.23, "density_g_per_cm3": 8.68, "volume_Å3_per_atom": 12.03, "magnetic_order": "ferromagnetic", "kind_of_order_is_decided_in_this_method": true, "net_moment_μB_per_formula_unit": 4.68, "dimensions_of_bonding": 3, "is_polar": false, "nearest_neighbours_Å": {"Co–As": 2.33, "Co–Co": 2.4}, "neighbours": {"Co1": "2 As at 2.42 Å and 10 Co at 2.42 to 2.67 Å", "Co2": "10 Co at 2.40 to 2.68 Å and 2 As at 2.43 Å", "Co3": "5 As (1 at 2.33 and 4 at 2.54 Å) and 4 Co (2 at 2.67 and 2 at 2.68 Å)", "As": "9 Co at 2.33 to 2.54 Å"}, "lowest_mixture_of_other_formulas": [{"formula": "Co", "share_of_atoms": 0.625}, {"formula": "CoAs2", "space_group": "P2_1/c", "share_of_atoms": 0.375, "formation_energy_eV_per_atom": -0.277, "structure_is_from": "the Materials Project"}], "energy_above_that_mixture_meV_per_atom": 137}, "structure": {"cell": {"a": 3.562, "b": 15.237, "c": 3.547}, "sites": [["Co", "4c", 0, 0.0544, 0.25], ["Co", "4c", 0, 0.4467, 0.25], ["Co", "4c", 0, 0.6852, 0.25], ["As", "4c", 0, 0.8378, 0.25]], "relaxed_in": "r²SCAN", "before_relaxation": {"source": "a guess, made by putting other elements into another crystal's structure, and relaxing or resizing it with learned potentials", "space_group": "Cmcm", "cell": {"a": 3.496, "b": 15.327, "c": 3.546}, "sites": [["Co", "4c", 0, 0.0547, 0.25], ["Co", "4c", 0, 0.4454, 0.25], ["Co", "4c", 0, 0.6896, 0.25], ["As", "4c", 0, 0.8389, 0.25]]}}, "notes_on_the_results": {"notes": ["Through their 2 As, Co1 and Co2 each share edges with 2 Co, and corners with 12 Co (Co–As–Co 62 to 133°). Through its 5 As, Co3 shares edges with 12 Co, and corners with 16 Co (Co–As–Co 127 to 164°).", "The formation energy is relative to ferromagnetic fcc Co (lower in r²SCAN than its usual form) and black As (not its usual form).", "The relaxed crystal is itself among the listed phases, one built by analogy with a form of Mn₃As."]}, "run_times": {"relaxation_and_ground_state": ["The learned potential PET-OMat, first guess at the structure, which DFT may not use (8 atoms): 10 s on 4 vCPUs (AMD EPYC).", "r²SCAN single point, 13 runs (8 atoms): from 11 s (512 k-points, light settings) to 52 s (512 k-points, spin-polarised, light settings) on 4 vCPUs, summing to 6.3 min.", "r²SCAN single point, 27 runs (spin-polarised): from 8 s (16 atoms, 270 k-points, light settings) to 61 s (16 atoms, 288 k-points, light settings) on 16 vCPUs, summing to 9.0 min.", "r²SCAN relaxation, 6 runs (spin-polarised): from 12 s (8 atoms, 432 k-points, 2 steps) to 2.3 min (32 atoms, 108 k-points, 13 steps) on 16 vCPUs (AMD EPYC), summing to 4.0 min.", "r²SCAN single point with band energies (8 atoms, 896 k-points, bands at 369 k-points, spin-polarised): 21 s on 16 vCPUs (AMD EPYC).", "Together these used 4.0 vCPU-hours."]}}